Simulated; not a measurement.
{"formula": "BiCoSeO6", "space_group": "P-31c", "property": "infrared spectrum", "method": {"name": "r²SCAN+U (U = 2.3 eV on Co), from the harmonic vibrations at Γ and the Born charges", "program": "dft", "known_error": "In our tests of r²SCAN on 200 measured infrared and Raman lines of 41 crystals, half of the frequencies were within 1.6% and nine in ten within 7%, soft ones worst, but no intensity was compared with a measurement."}, "notes": ["By symmetry, the optical modes are 3A1g + 8Eg, seen in Raman spectra alone; 5A2u + 9Eu, seen in infrared spectra alone; and 4A1u + 5A2g, seen in neither.", "Only a few kinds of bond are examined in naming a mode's motion, so it may also stretch others.", "The lines are at their harmonic, transverse frequencies. Stability away from Γ wasn't calculated. Intensities are areas, averaged over directions and for a mole of the formula as it's written. A relative one has the largest as 100, and is null where symmetry forbids the line. Brackets give the direction of the field that is absorbed. Only the main shares of the kinetic energy are given.", "The values leave out spin–orbit coupling.", "The remaining notes are on the crystal's structure and ground state.", "In a compound of low-spin Fe, Co or Ni without moments, the gap in r²SCAN+U can be too wide as well as too narrow.", "With spin–orbit coupling a gap in r²SCAN+U is usually too narrow, so it needn't be nearer the real one than the gap without."], "values": {"infrared_active_lines": 14, "strongest_line_cm-1": 502, "its_intensity_km_per_mol": 3189, "total_intensity_km_per_mol": 7666, "highest_polar_longitudinal_frequency_cm-1": 716, "lines": [{"frequency_cm-1": 76, "symmetry": "Eu (⊥ c)", "relative_intensity": 0, "raman_active": false, "kinetic_energy": "Bi 99%"}, {"frequency_cm-1": 97, "symmetry": "A2u (∥ c)", "relative_intensity": 18, "raman_active": false, "kinetic_energy": "Bi 49%, O 32%"}, {"frequency_cm-1": 103, "symmetry": "Eg", "relative_intensity": null, "raman_active": true, "kinetic_energy": "O 41%, Se 34%, Co 26%"}, {"frequency_cm-1": 111, "symmetry": "Eu (⊥ c)", "relative_intensity": 13, "raman_active": false, "kinetic_energy": "Bi 53%, O 21%"}, {"frequency_cm-1": 147, "symmetry": "A2g", "relative_intensity": null, "raman_active": false, "kinetic_energy": "O 48%, Se 30%, Co 22%"}, {"frequency_cm-1": 160, "symmetry": "A1u", "relative_intensity": null, "raman_active": false, "kinetic_energy": "Bi 99%"}, {"frequency_cm-1": 235, "symmetry": "A2u (∥ c)", "relative_intensity": 8, "raman_active": false, "kinetic_energy": "O 77%, Co 17%"}, {"frequency_cm-1": 240, "symmetry": "Eu (⊥ c)", "relative_intensity": 0, "raman_active": false, "kinetic_energy": "O 98%"}, {"frequency_cm-1": 259, "symmetry": "Eg", "relative_intensity": null, "raman_active": true, "kinetic_energy": "O 98%"}, {"frequency_cm-1": 279, "symmetry": "A2g", "relative_intensity": null, "raman_active": false, "kinetic_energy": "Co 58%, Se 23%, O 19%"}, {"frequency_cm-1": 298, "symmetry": "A2u (∥ c)", "relative_intensity": 0, "raman_active": false, "kinetic_energy": "Se 53%, Co 22%, O 22%"}, {"frequency_cm-1": 317, "symmetry": "A2g", "relative_intensity": null, "raman_active": false, "kinetic_energy": "O 69%, Se 31%"}, {"frequency_cm-1": 356, "symmetry": "A1u", "relative_intensity": null, "raman_active": false, "kinetic_energy": "O 100%"}, {"frequency_cm-1": 361, "symmetry": "Eu (⊥ c)", "relative_intensity": 1, "raman_active": false, "kinetic_energy": "O 90%"}, {"frequency_cm-1": 377, "symmetry": "A1g", "relative_intensity": null, "raman_active": true, "kinetic_energy": "O 100%"}, {"frequency_cm-1": 380, "symmetry": "Eg", "relative_intensity": null, "raman_active": true, "kinetic_energy": "O 84%"}, {"frequency_cm-1": 404, "symmetry": "Eu (⊥ c)", "relative_intensity": 16, "raman_active": false, "kinetic_energy": "Se 56%, Co 36%"}, {"frequency_cm-1": 412, "symmetry": "Eg", "relative_intensity": null, "raman_active": true, "kinetic_energy": "Se 47%, Co 45%"}, {"frequency_cm-1": 502, "symmetry": "Eu (⊥ c)", "relative_intensity": 100, "raman_active": false, "kinetic_energy": "O 77%, Co 17%", "motion": "stretches Se–O"}, {"frequency_cm-1": 515, "symmetry": "Eu (⊥ c)", "relative_intensity": 26, "raman_active": false, "kinetic_energy": "O 88%", "motion": "stretches Co–O and Se–O"}, {"frequency_cm-1": 520, "symmetry": "Eg", "relative_intensity": null, "raman_active": true, "kinetic_energy": "O 78%, Co 18%", "motion": "stretches Co–O"}, {"frequency_cm-1": 547, "symmetry": "A2u (∥ c)", "relative_intensity": 39, "raman_active": false, "kinetic_energy": "O 74%, Se 17%", "motion": "stretches Se–O"}, {"frequency_cm-1": 548, "symmetry": "Eg", "relative_intensity": null, "raman_active": true, "kinetic_energy": "O 97%", "motion": "stretches Se–O and Co–O"}, {"frequency_cm-1": 555, "symmetry": "Eu (⊥ c)", "relative_intensity": 0, "raman_active": false, "kinetic_energy": "O 98%", "motion": "stretches Co–O"}, {"frequency_cm-1": 586, "symmetry": "A2g", "relative_intensity": null, "raman_active": false, "kinetic_energy": "O 94%", "motion": "stretches Se–O and Co–O"}, {"frequency_cm-1": 596, "symmetry": "Eg", "relative_intensity": null, "raman_active": true, "kinetic_energy": "O 97%"}, {"frequency_cm-1": 615, "symmetry": "A1g", "relative_intensity": null, "raman_active": true, "kinetic_energy": "O 100%", "motion": "stretches Co–O and Se–O"}, {"frequency_cm-1": 617, "symmetry": "A2u (∥ c)", "relative_intensity": 16, "raman_active": false, "kinetic_energy": "O 73%, Co 24%", "motion": "stretches Co–O"}, {"frequency_cm-1": 620, "symmetry": "A1u", "relative_intensity": null, "raman_active": false, "kinetic_energy": "O 100%", "motion": "stretches Co–O and Se–O"}, {"frequency_cm-1": 655, "symmetry": "Eu (⊥ c)", "relative_intensity": 0, "raman_active": false, "kinetic_energy": "O 99%"}, {"frequency_cm-1": 699, "symmetry": "A1u", "relative_intensity": null, "raman_active": false, "kinetic_energy": "O 99%"}, {"frequency_cm-1": 699, "symmetry": "Eg", "relative_intensity": null, "raman_active": true, "kinetic_energy": "O 98%", "motion": "stretches Se–O"}, {"frequency_cm-1": 710, "symmetry": "A1g", "relative_intensity": null, "raman_active": true, "kinetic_energy": "O 100%"}, {"frequency_cm-1": 723, "symmetry": "A2g", "relative_intensity": null, "raman_active": false, "kinetic_energy": "O 70%, Co 17%", "motion": "stretches Co–O and Se–O"}]}, "structure": {"cell": {"a": 4.902, "c": 10.017}, "sites": [["Bi", "2b", 0, 0, 0], ["Co", "2c", "1/3", "2/3", 0.25], ["Se", "2d", "2/3", "1/3", 0.25], ["O", "12i", 0.0131, 0.3821, 0.6477]], "relaxed_in": "r²SCAN+U (U = 2.3 eV on Co)", "starting_structure": "a guess, made by putting other elements into another crystal's structure, and relaxing or resizing it with learned potentials"}, "ground_state": {"method": "r²SCAN+U", "program": "dft", "energy_above_hull_meV_per_atom": 38, "magnetic_order": "none"}, "notes_on_the_results": {"notes": ["The Born charges, as means over directions and each element's atoms, are 5.40 for Bi, 2.14 for Co, 5.20 for Se and −2.12 for O. A line's dipole needn't follow from the mean Born charges, since their principal values run from 4.70 to 6.80 for Bi and from −3.31 to −0.94 for O."]}, "run_times": {"this_property": ["r²SCAN+U DFPT Γ-point phonons, permittivity and Born charges with their ground state (18 atoms, 75 k-points, further k-points of its own for the field's response): 57 s on 16 vCPUs (AMD EPYC)."]}}